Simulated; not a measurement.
{"formula": "Ni3PdSi4", "space_group": "P2_1/m", "property": "core-level shift in X-ray photoemission", "of": {"line": "Ni 2p", "reference": "NiAl, in space group 221"}, "method": {"name": "r²SCAN without spin–orbit coupling, with a core electron lifted to the Fermi level on one atom in a supercell of 64 atoms, and the valence electrons relaxed (ΔSCF). Our own script subtracts the reference crystal's result", "program": "VASP 6.6.1", "known_error": "In our tests on 43 lines of metals it missed the measured shifts by 0.3 eV on average, and Pd's and Pt's in intermetallics were about 0.6 too high."}, "notes": ["The sites of Ni are numbered as the structure lists them, and a value without a site is the mean over its atoms.", "A positive shift is a higher binding energy than the reference's. The initial-state part is from the level's depth in the ground state, and the screening part is positive where the hole is screened less well than in the reference. Satellites, vibrations and surfaces are left out.", "The level's depth is from the crystal's own cell, and the screening part from two runs of the supercell with the same settings, with the hole and without. There the hole's atom is a species of its own, and the others may have softer PAW files.", "The reference was calculated at its measured structure."], "values": {"binding_energy_from_the_fermi_level_eV": 853.51, "binding_energy_shift_eV": 0.71, "initial_state_part_eV": 0.7, "screening_part_eV": 0.01, "binding_energy_from_the_fermi_level_by_site_eV": {"Ni1": 853.47, "Ni2": 853.59, "Ni3": 853.47}, "binding_energy_shift_by_site_eV": {"Ni1": 0.67, "Ni2": 0.79, "Ni3": 0.67}, "initial_state_part_by_site_eV": {"Ni1": 0.64, "Ni2": 0.77, "Ni3": 0.69}, "screening_part_by_site_eV": {"Ni1": 0.02, "Ni2": 0.01, "Ni3": -0.02}, "counted_from": "the Fermi level", "reference_counted_from": "the Fermi level"}, "structure": {"cell": {"a": 5.247, "b": 3.362, "c": 11.474, "beta": 90.28}, "sites": [["Ni", "2e", 0.0026, 0.25, 0.3509], ["Ni", "2e", 0.5063, 0.25, 0.4103], ["Ni", "2e", 0.5079, 0.25, 0.9006], ["Pd", "2e", 0.0063, 0.25, 0.8412], ["Si", "2e", 0.1786, 0.25, 0.5395], ["Si", "2e", 0.2023, 0.25, 0.0392], ["Si", "2e", 0.6615, 0.25, 0.2203], ["Si", "2e", 0.6766, 0.25, 0.6979]], "relaxed_in": "r²SCAN", "starting_structure": "an ordered model of a disordered alloy, made by putting other elements into a structure from the Materials Project or the Crystallography Open Database and relaxing it with the learned potential PET-OMat"}, "ground_state": {"method": "r²SCAN", "program": "our DFT code", "energy_above_hull_meV_per_atom": 32, "magnetic_order": "none"}, "run_times": {"this_property": ["VASP, r²SCAN ground state with its core levels, 2 runs: 33 s (2 atoms, 8,788 k-points) and 13 min (16 atoms, 420 k-points) on 16 vCPUs.", "VASP, r²SCAN ΔSCF core-level binding energy from a ground state and a core-hole run, 4 runs: from 3.7 min (32 atoms, 4×4×4 k-mesh) to 20 min (64 atoms, 30 k-points) on 16 vCPUs, summing to 49 min.", "Together these used 17 vCPU-hours.", "Its runs, timed or not, include those on its reference."]}}